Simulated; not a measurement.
{"formula": "Ir(SO4)2", "space_group": "C2/m", "property": "shifts of the vibrations at Γ with pressure", "method": {"name": "harmonic modes at Γ, from force constants by displacements in r²SCAN+rVV10, in cells with 1% less and more volume, with the shape and atoms relaxed, in the same magnetic order", "program": "The DFT code, with our own scripts for the modes and their slopes", "known_error": "We haven't tested a magnet's slopes against measurement, but in 14 insulators without moments, half of 62 measured slopes, all under 10 cm⁻¹ per GPa, were met within 0.4."}, "notes": ["A Grüneisen parameter is −d ln ν/d ln V, and a slope is that times the frequency over the bulk modulus, both at zero pressure and 0 K.", "A line whose frequency is imaginary or zero is given no shift.", "In our tests, two codes' Grüneisen parameters differed by up to 0.15 for lines above 170 cm⁻¹, and mostly by up to 0.4 for those from 90 to 150, and none under 90 was compared. For a line near 90 cm⁻¹ that pressure softens fast, they were −5.9 and −4.4.", "Polar modes are taken at their transverse frequencies.", "The cell's angles change too, so the axes' changes needn't add up to the volume's.", "A negative frequency is an imaginary one.", "Wavevectors q are in the reciprocal axes of the conventional cell.", "The values leave out spin–orbit coupling.", "The remaining notes are on the crystal's structure and ground state.", "Without a U, the gap in r²SCAN+rVV10 of a compound with moments on an open d shell can be several times too narrow.", "The magnetic orders were compared without spin–orbit coupling, which is strong on Ir, and can change which is lowest.", "r²SCAN+rVV10 can choose the wrong magnetic order, or give one to a crystal that really has none."], "caution": "Some of these results are doubtful; see the notes after them.", "values": {"highest_mode_slope_cm-1_per_GPa": null, "highest_mode_gruneisen_parameter": null, "least_gruneisen_parameter_of_modes_from_50_cm-1": null, "modes": [{"frequency_cm-1": -432, "symmetry": "Bg", "allowed_in": "Raman", "gruneisen_parameter": null, "slope_cm-1_per_GPa": null, "kinetic_energy_and_motion": "O 85%, S 15%; stretches Ir–O"}, {"frequency_cm-1": 85, "symmetry": "Bg", "allowed_in": "Raman", "gruneisen_parameter": null, "slope_cm-1_per_GPa": null, "kinetic_energy_and_motion": "O 71%, S 29%; shifts SO₄ groups"}, {"frequency_cm-1": 136, "symmetry": "Au", "allowed_in": "infrared", "gruneisen_parameter": null, "slope_cm-1_per_GPa": null, "kinetic_energy_and_motion": "O 64%, Ir 26%"}, {"frequency_cm-1": 161, "symmetry": "Ag", "allowed_in": "Raman", "gruneisen_parameter": null, "slope_cm-1_per_GPa": null, "kinetic_energy_and_motion": "O 81%, S 19%"}, {"frequency_cm-1": 214, "symmetry": "Bu", "allowed_in": "infrared", "gruneisen_parameter": null, "slope_cm-1_per_GPa": null, "kinetic_energy_and_motion": "O 85%; turns SO₄ groups"}, {"frequency_cm-1": 229, "symmetry": "Bg", "allowed_in": "Raman", "gruneisen_parameter": null, "slope_cm-1_per_GPa": null, "kinetic_energy_and_motion": "O 100%; turns SO₄ groups"}, {"frequency_cm-1": 234, "symmetry": "Ag", "allowed_in": "Raman", "gruneisen_parameter": null, "slope_cm-1_per_GPa": null, "kinetic_energy_and_motion": "O 78%, S 22%; shifts SO₄ groups"}, {"frequency_cm-1": 243, "symmetry": "Au", "allowed_in": "infrared", "gruneisen_parameter": null, "slope_cm-1_per_GPa": null, "kinetic_energy_and_motion": "O 90%; turns SO₄ groups"}, {"frequency_cm-1": 269, "symmetry": "Bu", "allowed_in": "infrared", "gruneisen_parameter": null, "slope_cm-1_per_GPa": null, "kinetic_energy_and_motion": "O 48%, Ir 43%"}, {"frequency_cm-1": 316, "symmetry": "Ag", "allowed_in": "Raman", "gruneisen_parameter": null, "slope_cm-1_per_GPa": null, "kinetic_energy_and_motion": "O 71%, S 29%; shifts SO₄ groups"}, {"frequency_cm-1": 329, "symmetry": "Bg", "allowed_in": "Raman", "gruneisen_parameter": null, "slope_cm-1_per_GPa": null, "kinetic_energy_and_motion": "O 95%; bends SO₄ groups"}, {"frequency_cm-1": 386, "symmetry": "Au", "allowed_in": "infrared", "gruneisen_parameter": null, "slope_cm-1_per_GPa": null, "kinetic_energy_and_motion": "O 91%; bends SO₄ groups"}, {"frequency_cm-1": 397, "symmetry": "Au", "allowed_in": "infrared", "gruneisen_parameter": null, "slope_cm-1_per_GPa": null, "kinetic_energy_and_motion": "O 68%, S 23%"}, {"frequency_cm-1": 402, "symmetry": "Bu", "allowed_in": "infrared", "gruneisen_parameter": null, "slope_cm-1_per_GPa": null, "kinetic_energy_and_motion": "O 43%, Ir 39%, S 19%"}, {"frequency_cm-1": 490, "symmetry": "Bg", "allowed_in": "Raman", "gruneisen_parameter": null, "slope_cm-1_per_GPa": null, "kinetic_energy_and_motion": "O 88%; bends SO₄ groups"}, {"frequency_cm-1": 553, "symmetry": "Ag", "allowed_in": "Raman", "gruneisen_parameter": null, "slope_cm-1_per_GPa": null, "kinetic_energy_and_motion": "O 78%, S 22%; bends SO₄ groups"}, {"frequency_cm-1": 554, "symmetry": "Bu", "allowed_in": "infrared", "gruneisen_parameter": null, "slope_cm-1_per_GPa": null, "kinetic_energy_and_motion": "O 81%, S 19%; bends SO₄ groups"}, {"frequency_cm-1": 557, "symmetry": "Bu", "allowed_in": "infrared", "gruneisen_parameter": null, "slope_cm-1_per_GPa": null, "kinetic_energy_and_motion": "O 89%; bends SO₄ groups"}, {"frequency_cm-1": 579, "symmetry": "Ag", "allowed_in": "Raman", "gruneisen_parameter": null, "slope_cm-1_per_GPa": null, "kinetic_energy_and_motion": "O 92%; bends SO₄ groups"}, {"frequency_cm-1": 587, "symmetry": "Au", "allowed_in": "infrared", "gruneisen_parameter": null, "slope_cm-1_per_GPa": null, "kinetic_energy_and_motion": "O 93%; bends SO₄ groups"}, {"frequency_cm-1": 671, "symmetry": "Bu", "allowed_in": "infrared", "gruneisen_parameter": null, "slope_cm-1_per_GPa": null, "kinetic_energy_and_motion": "O 64%, S 33%; bends SO₄ groups"}, {"frequency_cm-1": 681, "symmetry": "Ag", "allowed_in": "Raman", "gruneisen_parameter": null, "slope_cm-1_per_GPa": null, "kinetic_energy_and_motion": "O 75%, S 25%; bends SO₄ groups"}, {"frequency_cm-1": 826, "symmetry": "Bg", "allowed_in": "Raman", "gruneisen_parameter": null, "slope_cm-1_per_GPa": null, "kinetic_energy_and_motion": "O 61%, S 39%; stretches S–O antisymmetrically"}, {"frequency_cm-1": 899, "symmetry": "Bu", "allowed_in": "infrared", "gruneisen_parameter": null, "slope_cm-1_per_GPa": null, "kinetic_energy_and_motion": "O 95%; stretches S–O"}, {"frequency_cm-1": 903, "symmetry": "Ag", "allowed_in": "Raman", "gruneisen_parameter": null, "slope_cm-1_per_GPa": null, "kinetic_energy_and_motion": "O 89%; stretches S–O"}, {"frequency_cm-1": 905, "symmetry": "Au", "allowed_in": "infrared", "gruneisen_parameter": null, "slope_cm-1_per_GPa": null, "kinetic_energy_and_motion": "O 61%, S 38%; stretches S–O antisymmetrically"}, {"frequency_cm-1": 914, "symmetry": "Bu", "allowed_in": "infrared", "gruneisen_parameter": null, "slope_cm-1_per_GPa": null, "kinetic_energy_and_motion": "O 69%, S 30%; stretches S–O antisymmetrically"}, {"frequency_cm-1": 962, "symmetry": "Ag", "allowed_in": "Raman", "gruneisen_parameter": null, "slope_cm-1_per_GPa": null, "kinetic_energy_and_motion": "O 76%, S 24%; stretches S–O antisymmetrically"}, {"frequency_cm-1": 1355, "symmetry": "Ag", "allowed_in": "Raman", "gruneisen_parameter": null, "slope_cm-1_per_GPa": null, "kinetic_energy_and_motion": "O 60%, S 40%; stretches S–O antisymmetrically"}, {"frequency_cm-1": 1356, "symmetry": "Bu", "allowed_in": "infrared", "gruneisen_parameter": null, "slope_cm-1_per_GPa": null, "kinetic_energy_and_motion": "O 60%, S 40%; stretches S–O antisymmetrically"}], "bulk_modulus_GPa": 17, "percent_change_of_axes_for_1_percent_of_volume": {"a": 0.48, "b": 0.48, "c": 0.02}}, "structure": {"cell": {"a": 9.508, "b": 6.606, "c": 4.564, "beta": 100.96}, "sites": [["Ir", "2a", 0, 0, 0], ["S", "4i", 0.1981, 0, 0.6572], ["O", "4i", 0.1717, 0, 0.3186], ["O", "4i", 0.3482, 0, 0.76], ["O", "8j", 0.1161, 0.175, 0.7658]], "relaxed_in": "r²SCAN+rVV10", "starting_structure": "a calculated one from the Alexandria database"}, "ground_state": {"method": "r²SCAN+rVV10", "program": "dft", "energy_above_hull_meV_per_atom": 20, "magnetic_order": "antiferromagnetic"}, "notes_on_the_results": {"notes": ["In frozen waves, with the same functional and other k-points, the mode nearest to the one at 432i cm⁻¹ lies at 364i, so that frequency is doubtful.", "An imaginary frequency means that in r²SCAN+rVV10 the crystal would distort along that vibration. Moving the atoms along the vibration at 432i cm⁻¹ would lower the space group to P-1.", "No shift counts as a value, since the structure is unstable as calculated.", "Its harmonic spectrum, by frozen waves, has a mode of 382i cm⁻¹ at the zone-boundary point q = (1, 0, 0), so the crystal may distort at 0 K, and all of this is for the undistorted structure."]}, "run_times": {"this_property": ["r²SCAN+rVV10 relaxation in a fixed cell, 9 runs (22 atoms, 144 k-points, spin-polarised): from 18 s (1 step) to 62 s (6 steps) on 16 vCPUs (AMD EPYC), summing to 5.6 min.", "r²SCAN+rVV10 finite-difference Γ-point phonons with their ground state, 3 runs (22 atoms, 144 k-points, spin-polarised): 17 to 35 min each on 16 vCPUs (Intel Xeon), summing to 83 min.", "Together these used 24 vCPU-hours."]}}